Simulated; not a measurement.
{"formula": "CrPd2Ag", "space_group": "P4/mmm", "property": "electric field gradients and quadrupole couplings", "method": {"name": "r²SCAN", "program": "our DFT code", "known_error": "In our tests on 74 crystals, none a known magnet or with a U, 83 quadrupole couplings lay typically 10% from the measured ones, but small ones can be far off, and in four salts with nearly degenerate d orbitals Fe's Mössbauer splittings were mostly 1.6 to 3 times too large."}, "notes": ["The gradients are for atoms at rest. Vzz is the tensor's principal value of largest size. A coupling is the size of eQVzz/h, for the isotope's tabulated quadrupole moment Q (Stone, IAEA, INDC(NDS)-0833, 2021).", "The gradient at Pd is what is left of large parts that cancel. In our repeats of gradients over 0.3 × 10²¹ V/m² that passed our other checks, our DFT code's and VASP's sizes differed by over a quarter at 3 of 36 sites of Pd and 12 of 55 of Pt.", "The gradients are those of the magnetic state, whose order, uneven filling of the orbitals or slight distortion can give a site a gradient or an asymmetry that the structure's symmetry forbids. Where it makes a site's atoms differ, the largest is given. An NQR line leaves out the hyperfine field of that order, which would split it.", "The remaining notes are on the crystal's structure and ground state.", "r²SCAN puts the magnetic metals Cr, Fe and Co too low in energy beside many of their compounds, so one that has been made can seem unstable, most of all where that element is among its competing phases.", "r²SCAN can give a metal moments that are too large, or that the real one lacks, and can choose the wrong order."], "caution": "Some of these results are doubtful; see the notes after them.", "structure": {"cell": {"a": 4.039, "c": 3.78}, "sites": [["Cr", "1a", 0, 0, 0], ["Pd", "2e", 0, 0.5, 0.5], ["Ag", "1c", 0.5, 0.5, 0]], "relaxed_in": "r²SCAN", "starting_structure": "a calculated one from the Alexandria database"}, "values": {"sites": {"Cr": {"Vzz_1e21_V_per_m2": 0.05, "asymmetry": 0.0, "Vzz_axis": "along c", "isotope": "53Cr", "quadrupole_coupling_size_MHz": 0.168, "highest_NQR_line_MHz": 0.084}, "Pd": {"Vzz_1e21_V_per_m2": -5.34, "asymmetry": 0.42, "isotope": "105Pd", "quadrupole_coupling_size_MHz": 85.2, "highest_NQR_line_MHz": 24.7}, "Ag": {"Vzz_1e21_V_per_m2": -4.22, "asymmetry": 0.0}}}, "ground_state": {"method": "r²SCAN", "program": "our DFT code", "energy_above_hull_meV_per_atom": 41, "magnetic_order": "antiferromagnetic"}, "notes_on_the_results": {"notes": ["At Cr, a coarser mesh of k-points changes the gradient by 70%.", "By Löwdin's projections, Cr's d orbitals hold 4.90 electrons, and dxy + dx²−y² − (dxz + dyz)/2 − dz² is +0.02, with z along the axis of Vzz. These counts move charge from anions to cations, so they compare only between sites with like neighbours, and to about 0.03 electron. A positive imbalance makes Vzz more positive, but uneven p orbitals, which aren't counted, often outweigh it.", "At Pd and Ag, a coarser mesh of k-points may change the gradient by up to a quarter, or by 0.04 × 10²¹ V/m² where it is small."]}, "run_times": {"this_property": ["Our DFT code, r²SCAN single point with electric field gradients, 2 runs (8 atoms, spin-polarised): 51 s (1,536 k-points) and 70 s (15×15×15 k-mesh) on 16 vCPUs (Intel Xeon).", "Our DFT code, r²SCAN single point (8 atoms, 9×9×9 k-mesh, spin-polarised): 84 s on 4 vCPUs (Intel Xeon).", "Together these used 38 vCPU-minutes."]}}